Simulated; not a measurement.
{"formula": "WFe3", "space_group": "P4/mmm", "property": "magnetic ground state among collinear orders", "method": {"name": "r²SCAN", "program": "dft", "known_error": "On metals of V to Ni other than oxides and halides in our tests, it told rightly whether a magnet has a net moment or is an antiferromagnet in 82 of 96, made strong magnets' net moments 14% too large on average, and gave moments to 13 of 22 that have no magnetic order. Its competing phases and elements may have used any of our builds. Put on one zero, their energies agreed within 0.13 meV per atom in nine of ten, but about one magnetic run in fifty ended in another state."}, "notes": ["The moments are spins alone, and a site's is that within a sphere whose radius is about 0.4 of its atom's shortest bond.", "A label such as Fe1 counts that element's sites, in the structure's order.", "The values with spin–orbit coupling rest on a further run, with no atom moved and the spins started along c. All the others leave it out.", "The polarisation is averaged over about 0.1 eV.", "Moments that are too large can reverse the polarisation's sign, as they do in iron.", "r²SCAN puts the magnetic metals Cr, Fe and Co too low in energy beside many of their compounds, so one that has been made can seem unstable, most of all where that element is among its competing phases.", "In our tests r²SCAN made most magnetic metals' net moments too large, a few by over half. A weak moment can be several times too large, and even a large one may not be real."], "caution": "Some of these results are doubtful; see the notes after them.", "structure": {"cell": {"a": 2.913, "c": 5.921}, "sites": [["W", "1a", 0, 0, 0], ["Fe", "1b", 0, 0, 0.5], ["Fe", "2h", 0.5, 0.5, 0.2655]], "relaxed_in": "r²SCAN", "starting_structure": "a calculated one from the Alexandria database"}, "values": {"magnetic_order": "ferromagnetic", "kind_of_order_is_decided_in_this_method": true, "net_moment_μB_per_formula_unit": 6.68, "magnetisation_T": 1.55, "site_moments_μB": {"W": -0.32, "Fe1": 2.79, "Fe2": 2.36}, "spin_polarisation_at_fermi_level_percent": 20, "with_spin_orbit": {"sizes_of_spin_moments_μB": {"W": 0.31, "Fe": {"from": 2.36, "to": 2.78}}, "net_spin_moment_μB_per_formula_unit": 6.69}, "without_it_on_the_same_k_points": {"sizes_of_spin_moments_μB": {"W": 0.32, "Fe": {"from": 2.36, "to": 2.79}}, "net_spin_moment_μB_per_formula_unit": 6.67}, "list_of_orders": [{"order": "parallel spins", "energy_meV_per_magnetic_atom": 0}, {"order": "spins opposed in none of the Fe1–Fe2 pairs at 2.49 Å, none of the Fe2–Fe2 pairs at 2.78 Å and all at 3.14 Å", "energy_meV_per_magnetic_atom": 34}, {"order": "spins opposed in 1/4 of the Fe1–Fe2 pairs at 2.49 Å, none of the Fe2–Fe2 pairs at 2.78 Å and none at 3.14 Å", "energy_meV_per_magnetic_atom": 160}, {"order": "spins opposed in all of the Fe1–Fe2 pairs at 2.49 Å, none of the Fe2–Fe2 pairs at 2.78 Å and none at 3.14 Å", "energy_meV_per_magnetic_atom": 522}]}, "ground_state": {"method": "r²SCAN", "program": "dft", "energy_above_hull_meV_per_atom": 103}, "notes_on_the_results": {"notes": ["By their coarse meshes of k-points, the list's energies can be several meV off.", "The opposed moments on W are too small to count in the order's name, and over 0.5 μB they would make it ferrimagnetic.", "This is the lowest state found from 21 collinear starts. The list's distances and energies, per Fe, are from rougher runs with fewer k-points, on the structure relaxed from parallel spins. With the two compared states relaxed and with the full k-points, the best other state lies 31 meV per Fe higher. The list leaves out further states, from +253 up."]}}